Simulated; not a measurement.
{"formula": "Ba2LaIr3O12", "space_group": "R-3m", "property": "altermagnetism and spin splitting", "method": {"name": "r²SCAN", "program": "dft", "known_error": "Its classing of a given order agreed with a second analysis for all 137 antiferromagnets in our tests, so it is as sure as the calculated order and structure."}, "notes": ["These values belong to the calculated collinear order, which may well not be the real one, and another order would have others.", "The values leave out spin–orbit coupling.", "The remaining notes are on the crystal's structure and ground state.", "The ground state's band edges weren't searched for again with spin–orbit coupling, so its gap with that may be too wide. The ground state's two gaps alone don't show whether spin–orbit coupling has inverted the bands.", "Without a U, r²SCAN can turn an insulating oxide or halide with moments into a metal.", "The magnetic orders were compared without spin–orbit coupling, which is strong on Ir, and can change which is lowest.", "r²SCAN can give a metal moments that are too large, or that the real one lacks, and can choose the wrong order."], "values": {"is_altermagnet": false, "largest_spin_moment_within_a_sphere_μB": 0.69}, "structure": {"cell": {"a": 7.261, "c": 16.452}, "sites": [["Ba", "6c", 0, 0, 0.3903], ["La", "3a", 0, 0, 0], ["Ir", "9d", 0.5, 0, 0.5], ["O", "18h", 0.13, 0.87, 0.1396], ["O", "18h", 0.1401, 0.8599, 0.7215]], "relaxed_in": "r²SCAN", "starting_structure": "a calculated one from the Alexandria database"}, "ground_state": {"method": "r²SCAN", "program": "dft", "energy_above_hull_meV_per_atom": 42, "magnetic_order": "antiferromagnetic"}, "notes_on_the_results": {"notes": ["In the calculated order, spins are parallel out to 3.63 Å, and opposed in all of the Ir–Ir pairs at 5.87 Å and in none at 6.29 Å. The real crystal's pattern can be another.", "It isn't an altermagnet, since a translation takes one spin's atoms to the other's, which makes the two spins' bands the same at every k-point. None of the orders that were searched is one."]}}